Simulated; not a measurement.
{"formula": "CrAs", "space_group": "P6_3/mmc", "property": "altermagnetism and spin splitting", "method": {"name": "r²SCAN", "program": "dft", "known_error": "Its classing of a given order agreed with a second analysis for all 137 antiferromagnets in our tests, and r²SCAN overstated the largest splitting by 40% in the one metal that we set against photoemission (Yang et al., arXiv:2405.12575)."}, "notes": ["These values belong to the calculated collinear order, which may well not be the real one, and another order would have others.", "In the calculated order, spins are opposed in all of the Cr–Cr pairs at 2.73 Å and in none at 3.76 Å. The real crystal's pattern can be another.", "A mean splitting is over a k-mesh with points where symmetry allows no splitting, which in our tests made it typically 5% too low, and can hide most of a small one.", "The search can miss an order that alternates from cell to cell, which would be no altermagnet. In our tests on 166 altermagnets that such a search had put below all other sorts of order, a missed one cut that lead by over 25% in a quarter of them, and lay below the altermagnet in two.", "The remaining notes are on the crystal's structure and ground state.", "r²SCAN can give a metal moments that are too large, or that the real one lacks, and can choose the wrong order.", "r²SCAN's large moments on Cr made several metals' volumes over 5% too large in our tests."], "caution": "The crystal's structure or ground state is in some doubt; see the notes after the results.", "values": {"is_altermagnet": true, "largest_spin_moment_within_a_sphere_μB": 2.83, "wave_type": "g", "mean_splitting_in_the_top_1_eV_of_filled_states_eV": 0.318, "mean_splitting_in_the_bottom_1_eV_of_empty_states_eV": 0.23, "largest_splitting_in_those_filled_states_eV": 1.223, "largest_spin_polarisation_of_a_current_percent": 0, "is_clearly_below_other_sorts_of_order": null, "best_other_order_less_best_altermagnet_meV_per_magnetic_atom": 12}, "measured": ["Measured on CrAs (MnP type, Pnma): ordered moment 1.7 μB (for Cr, double-helical magnetic order).", "Measured on CrAs (MnP type, Pnma): ordered moment 1.67 μB (for Cr, double helix)."], "structure": {"cell": {"a": 3.759, "c": 5.46}, "sites": [["Cr", "2a", 0, 0, 0], ["As", "2c", "1/3", "2/3", 0.25]], "relaxed_in": "r²SCAN", "starting_structure": "a measured one from the Crystallography Open Database"}, "ground_state": {"method": "r²SCAN", "program": "dft", "energy_above_hull_meV_per_atom": 0, "magnetic_order": "antiferromagnetic"}, "notes_on_the_results": {"notes": ["It is an altermagnet, of g-wave type. No translation or inversion takes one spin's atoms to the other's, but a sixfold screw rotation does. So the two spins' bands are split, with a sign that changes across four surfaces through Γ. Of the orders that were searched, the best that isn't an altermagnet lies 12 meV per Cr higher.", "The splittings leave out spin–orbit coupling, and are between each band and the same band of the other spin at its k-point. The largest splitting found in the top 1 eV of the filled states is 1.22 eV, between −1.38 and −0.16 eV from the Fermi level, at a point near k = (0.22, 0, 0.2). Bands are paired in order of energy, which understates a splitting where they cross. By its symmetry, a current is unpolarised in every direction. Here k is in the reciprocal axes of the conventional cell.", "The remaining notes are on the crystal's structure and ground state.", "Its volume ends 7% larger than in the measured structure from which it began, which is beyond the usual error.", "The crystal's relaxation began in space group Pnma with 8 atoms in the primitive cell, and ended within 0.03 Å of the higher symmetry of space group P6_3/mmc."]}}